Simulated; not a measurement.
{"formula": "Cu2ZnGeS4", "space_group": "I-4", "property": "point defect", "of": {"defect": "Cu vacancy", "site": ["Cu", "2c", 0, 0.5, 0.25]}, "method": {"name": "HSE06 supercell at one k-point, with the atoms held where r²SCAN left them after a search in PBEsol, and corrected for its size", "program": "VASP 6.6.1, with our DFT code for the band gap and the permittivities, and pydefect 0.10.1 for the correction", "known_error": "This sort of defect wasn't checked systematically, but donors' levels deeper than 0.1 eV were 0.3 eV from measured ones on average, and anion vacancies' 0.5 eV."}, "notes": ["A shallow level's depth isn't the hybrid's own, since the model takes its mass and permittivity from the study in r²SCAN.", "The remaining notes are on the crystal's structure and ground state.", "r²SCAN puts Cu's and Ag's filled d levels too high, so such a compound's gap is typically 0.6 to 1.1 eV too narrow, and can close."], "caution": "Some of these results are doubtful; see the notes after them.", "structure": {"cell": {"a": 5.308, "c": 10.526}, "sites": [["Cu", "2a", 0, 0, 0], ["Cu", "2c", 0, 0.5, 0.25], ["Zn", "2b", 0, 0, 0.5], ["Ge", "2d", 0, 0.5, 0.75], ["S", "8g", 0.2423, 0.2501, 0.8729]], "relaxed_in": "r²SCAN", "starting_structure": "a calculated one from the Materials Cloud three-dimensional crystals database, as copied in the data set Massive Atomic Diversity"}, "values": {"host_band_gap_eV": 1.9, "stable_charges": [0, -1], "transition_levels": [{"charges": "0/-1", "above_valence_band_eV": 0.07, "below_conduction_band_eV": 1.83, "kind": "shallow acceptor"}]}, "ground_state": {"method": "r²SCAN", "program": "our DFT code", "energy_above_hull_meV_per_atom": 0, "magnetic_order": "none"}, "notes_on_the_results": {"notes": ["Charges from +1 to −1 were calculated, in a supercell of 48 atoms whose images lie 9.9 Å apart. There, at one mean-value k-point, away from Γ, VASP relaxed seven defect structures with PBEsol, and then, with r²SCAN, the best at each charge that the defect held. A relaxation stops, often at its first step in the second functional, once it is predicted to gain under 4 meV more in the first or 8 meV in the second, and that gain is counted. One that runs out of steps may have up to 50 meV left. The size correction (after Kumagai and Oba) uses a static permittivity of 10.3 to 10.7 by axis. Of two sites it is on the one that is lowest at a charge of −1, by 0.05 eV in PBEsol. Its other charges were started only there, and on another site its levels may differ.", "VASP then ran HSE06 on two of the defect's structures and on the perfect cell, with the atoms held. Those are the states that were stable in r²SCAN or might become so, and the hybrid hasn't tested any other charge. The valence-band top is the perfect cell's highest level, moved by r²SCAN's step from its k-point to the true top, and the gap of 1.9 eV is HSE06's by our DFT code.", "As the Fermi level rises through the gap, the defect's charge goes from 0 to −1. (0/−1) is shallow: no deeper state of its hole was found, and a hydrogen-like model with a calculated band mass of 0.58 free-electron masses binds it by roughly 0.073 eV. No positive state was found to be stable in the gap.", "Counting from the valence-band top, the study from r²SCAN's energies, in the same gap, has (0/−1) shallow, about 0.073 eV from the valence-band top by a hydrogen-like model.", "At a charge of −1, its 4 nearest S (at first 2.30 Å away) move about 0.05 Å inwards.", "In HSE06 some of the charge is in a band at a charge of 0, so that state is left out.", "These further numbers aren't settled. A state at a charge of 0 isn't counted, since some of the charge is in a band. If it is counted, then by HSE06's own states, at 0 and −1, (0/−1) lies 0.09 eV above the valence-band top. The energy of so spread a hole depends on the cell. At its one k-point, the perfect crystal's highest filled level lies 0.18 eV below the valence-band top, and the hole gains up to 0.15 eV by exchange with itself."]}, "run_times": {"this_property": ["Our DFT code, r²SCAN single point (8 atoms, 75 k-points): 6 s on 4 vCPUs (AMD EPYC).", "Our DFT code, HSE06 single point with band energies (8 atoms, 5×5×5 k-mesh, bands at 1 k-point): 59 s on 16 vCPUs (AMD EPYC).", "Our DFT code, r²SCAN single point with band energies (8 atoms, 128 k-points, bands at 4 k-points): 8 s on 4 vCPUs (AMD EPYC).", "Our DFT code, r²SCAN DFPT Γ-point phonons, permittivity and Born charges with their ground state (8 atoms, 144 k-points, 9×9×9 k-mesh for the density and further k-points of its own for the field's response): 57 s on 16 vCPUs (AMD EPYC).", "pydefect, finite-size charge corrections, 7 runs: 2 to 4 s each on 4 vCPUs (AMD EPYC), summing to 21 s.", "Its runs, timed or not, include those on the perfect crystal, and the semilocal search for the defect's structures."]}}